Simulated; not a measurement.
{"formula": "Y2Ir9B6", "space_group": "P6/mmm", "property": "orbital make-up of the electronic states", "method": {"name": "r²SCAN, with Löwdin's projections of the states", "program": "our DFT code", "known_error": "In our tests on 61 crystals, our DFT code and VASP agreed within 0.05 eV on a centre and 1 point on a share nine times in ten, but another choice of orbitals often changes a share by 10 to 60% of itself, and typically moves a centre by 0.1 eV, or by 0.3 for an early metal's d and 0.7 for a metal's p."}, "notes": ["Our DFT code projects the states on free atoms' orbitals, made orthogonal by Löwdin's method, and our own script averages over energy, so counts and shares are approximate.", "A shell's centre is the mean energy of the middle 80% of its filled states, over all its element's atoms, and its marks are the means around their 10% and 90% points. Its count includes its share of the bonds, so a formally empty shell has one too.", "Energies are from the Fermi level, and states are counted down to −12 eV, or −17 for Y 4d and B 2p. A shell may have gaps between its marks, so its centre is a mean and needn't be a level. Weight in a distant band can pull a mark far out, and the centre too.", "Densities of states are of both spins, and are converged to about 5%, except beside narrow peaks and in dips. Those at the Fermi level are averaged over about 0.1 eV, so beside a steep edge they take in its tail.", "The rest of the states lies in shells that aren't named, such as most elements' outer s, or in no orbital, as between the atoms. Most metals' empty p shells aren't projected on, so their neighbours' counts and shares take in part of that weight.", "The d shell of Y is wide enough to take in part of the neighbours' states, so its weight in the filled states and at the Fermi level can be too high.", "These states are calculated without spin–orbit coupling, which would split Ir 5d."], "values": {"filled_shells": {"Y 4d": {"electrons_per_atom": 1.8, "centre_eV": -3.16, "lower_mark_eV": -7.3, "upper_mark_eV": -1.0}, "Ir 5d": {"electrons_per_atom": 7.8, "centre_eV": -3.63, "lower_mark_eV": -7.1, "upper_mark_eV": -1.3}, "B 2p": {"electrons_per_atom": 2.6, "centre_eV": -5.21, "lower_mark_eV": -8.2, "upper_mark_eV": -1.7}}, "states_at_the_fermi_level_per_eV_per_atom": 0.21, "mean_states_per_eV_per_atom_in_ranges_from_the_fermi_level": {"−1.5 to 0 eV": 0.47, "−0.3 to 0 eV": 0.22, "0 to 0.3 eV": 0.18, "0 to 1.5 eV": 0.24}, "shares_at_the_fermi_level_percent": {"Ir 5d": 45, "Y 4d": 20, "B 2p": 19, "the rest": 15}, "states_at_the_fermi_level_per_eV_per_atom_of_its_element": {"Y 4d": 0.36, "Ir 5d": 0.18, "B 2p": 0.11}}, "structure": {"cell": {"a": 5.61, "c": 8.595}, "sites": [["Y", "2e", 0, 0, 0.2019], ["Ir", "3f", 0.5, 0, 0], ["Ir", "6i", 0.5, 0, 0.3361], ["B", "2d", "1/3", "2/3", 0.5], ["B", "4h", "1/3", "2/3", 0.1676]], "relaxed_in": "r²SCAN", "starting_structure": "a calculated one from the Open Quantum Materials Database"}, "ground_state": {"method": "r²SCAN", "program": "our DFT code", "energy_above_hull_meV_per_atom": 0, "magnetic_order": "none"}, "notes_on_the_results": {"notes": ["Within 1.5 eV of the Fermi level the density of states, per eV and atom and averaged over about 0.1 eV, is highest (1.03) at the lower end of that range. Within 1.5 eV of the Fermi level it is lowest (0.11) at +0.65 eV."]}, "run_times": {"this_property": ["Our DFT code, r²SCAN single point with density of states (17 atoms, 196 k-points, 1,568-point k-mesh for the density of states): 20 s on 16 vCPUs (AMD EPYC)."]}}